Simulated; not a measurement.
{"subject": "SiGe with C on 3.12% of the Si sites (7.3×10²⁰ cm⁻³)", "series": ["Dopants on 3.12% of the Si sites of SiGe (7.3×10²⁰ cm⁻³)", "C on Si in SiGe"], "host": {"name": "SiGe", "space_group": "F-43m", "conventional_vectors_ang": {"a": [5.547, 0.0, 0.0], "b": [0.0, 5.547, 0.0], "c": [0.0, 0.0, 5.547]}, "about": "Its lattice was relaxed beforehand in our DFT code, with r²SCAN. It's an ordered model of an alloy whose real crystals are usually disordered.", "conduction_edge_at": "0.83 of the way from Γ to X", "valence_edge_at": "Γ"}, "cell": {"about": "One neutral dopant in a periodic cell with the undoped lattice, so the dopants form an ordered array, all of them substitutional, with no pairs, clusters or compensating defects. It doesn't show whether so much can be dissolved, or how much of it would be active in a real sample. In particular, one neutral dopant can't form a negative DX centre by taking another's electron.", "formula": "Ge32Si31C", "nearest_dopants_apart_ang": 11.1, "vectors_ang": [[11.094, 0.0, 0.0], [0.0, 11.094, 0.0], [0.0, 0.0, 11.094]]}, "structure": {"method": "r²SCAN in VASP 6.6.1 (our patched build), on a k-mesh of 3×3×3, through Γ, with our own optimiser. PBEsol first relaxed 6 starts with no symmetry in a cell of 64 atoms: the dopant on its site, with its neighbours moved out or in, with a bond broken in either of two ways, and shaken. r²SCAN then relaxed the lowest few there, each with the symmetry that it nearly had, and the best once more with no symmetry and a bond stretched. A form with less symmetry is taken only if it's lower by about 0.03 eV. In r²SCAN, a dopant whose valence differs from the replaced atom's began with a moment, and unless one is given lost it, or was lower without it. A hybrid's own relaxation, which wasn't run, might trap a carrier that this leaves free.", "site": "Si site, beside 4 Ge", "point_group": "-43m", "keeps_the_site's_symmetry": true, "dopant's_move_ang": 0.0, "bonds_ang": ["Ge 2.113", "Ge 2.113", "Ge 2.113", "Ge 2.113"], "the_replaced_atom's_bonds_ang": ["Ge 2.402", "Ge 2.402", "Ge 2.402", "Ge 2.402"], "atoms_near_the_dopant_ang": ["C 0.000 0.000 0.000", "Ge -1.220 -1.220 -1.220", "Ge -1.220 1.220 1.220", "Ge 1.220 -1.220 1.220", "Ge 1.220 1.220 -1.220", "Si 0.010 2.720 2.720", "Si -0.010 2.720 -2.720", "Si -0.010 -2.720 2.720", "Si 0.010 -2.720 -2.720", "Si 2.720 0.010 2.720", "Si 2.720 -0.010 -2.720", "Si 2.720 2.720 0.010", "Si 2.720 -2.720 -0.010", "Si -2.720 -0.010 2.720", "Si -2.720 0.010 -2.720", "Si -2.720 2.720 -0.010", "Si -2.720 -2.720 0.010"]}, "lattice_strain": {"method": "r²SCAN in VASP 6.6.1 (our patched build): the doped cell's stress, less the undoped cell's and corrected for the plane waves' cutoff and the forces left on its atoms, over the host's stiffness. This is the strain that would free the cell, to first order, averaged over the dopant's orientations. It includes the free carriers' own effect. The bands below are at the undoped lattice, and the gap's further change is the undoped host's under this strain, in r²SCAN.", "known_error": "Against measured lattices, for 17 dopants in Si, Ge, diamond, GaAs, GaSb and two oxides, the median error in the strain over the dopants' density was 0.25 Å³, or 9%, with every sign right, which passed our check. In those oxides, Nb's in SrTiO₃ was 1% too large, and Sn's in In₂O₃ 37% too small. It has no layered host.", "mean_linear_strain_percent": -0.511, "linear_strain_over_the_dopants'_density_ang3": -6.98, "gap's_further_change_eV": -0.024}, "bands": {"method": "Each method is a self-consistent run in VASP 6.6.1 (our patched build) on the structure above, with a Gaussian smearing of 0.08 eV and no spin–orbit coupling. Our own script unfolds its orbitals by projecting them on the host's Bloch states. A doped cell's band edge is where most of the weight of the host's edge state has gone, so the dopant's own states may lie in the gap beyond it. Where the dopant splits degenerate states, an edge or valley is the mean of those that fold onto one k-point of the cell. Changes are from the same cell with no dopant, and an edge's own shift is against the mean potential at the cores of the host's atoms beyond the dopant's neighbours. A share on an atom is that of the weight within all the atoms' spheres. Carriers count as free where over half of their orbital (or 35%, if that gives a whole number of them) lies on the host's few states nearest the edge, or nearly all on its nearest dozen, and the edge itself holds some. Two filled orbitals that share one such state evenly count as one. The plane waves reach 430 eV, with the PAW files C_GW, Ge_GW and Si_GW. The array folds host states near the conduction edge onto each other, and the dopant's self-consistent potential mixes them. The scattering potential is the root-mean-square matrix element between those that first become nearly level, about 0.04 eV from the edge and 0.57 Å⁻¹ apart, times the cell's volume. Where a second band is nearly level at the same wavevector, the mean includes the element with it too, which may be zero by symmetry. In the Born approximation the rate of scattering between them goes as its square. It isn't a mobility, and says nothing of scattering between other states. It's left out where the dopant mixes them strongly with further levels.", "known_error": "For 11 isovalent dopants in tetrahedral hosts and In₂O₃, HSE06's change of gap, with the lattice free, always had the measured sign, and a median error of 0.02 eV, or 18% (15 to 34% in the meta-GGAs). It missed our check on the differences between one host's dopants. In our tests on F in ZnO and Al in Si, a cutoff of 620 eV with finer grids moved the meta-GGAs' change of gap, Fermi level and mass by at most 1%. For Al in 54 atoms of Si, a finer k-mesh moved HSE06's by 3%, 1% and under 1%. The array's shape matters. For 147 dopants in two shapes of cell, scaled to one concentration, r²SCAN's change of gap differed by a median of 0.012 eV (28% of it), and for one in ten by over 0.04 eV, or more than its own size.", "HSE06, a screened hybrid": {"k_mesh": "2×2×2, shifted off Γ", "spin": "It was run without spin.", "outcome": "It gives no free carriers.", "undoped_gap_eV": 1.091, "gap_change_eV": 0.001, "conduction_edge": {"shift_eV": -0.004, "weight_kept_percent": 94, "on_the_dopant_percent": 2.5}, "valence_edge": {"shift_eV": -0.005, "weight_kept_percent": 97, "on_the_dopant_percent": 1.4}, "gap_between_the_cell's_filled_and_empty_bands_at_the_k_points_run_eV": 0.923, "next_valleys": [{"band": "conduction", "at": "L", "from_the_edge_when_undoped_eV": 0.427, "change_eV": -0.065}], "conduction_band_at_the_level_that_one_electron_for_each_dopant_would_reach": {"slope_over_the_undoped_band's": 0.92, "at_each_pair_of_k_points": [0.86, 0.89, 0.95, 0.94], "with_only_the_seven_nearest_put_down_to_the_array": 0.91, "with_the_array's_own_slowing": 0.82, "weight_kept_percent": 74, "on_the_dopant_percent": 4.8, "mostly_in_its_shell": "s", "on_the_replaced_atom_when_undoped_percent": 1.5}, "scattering_potential_for_electrons_eV_ang3": 7.0, "notes": ["The cell's own gap is narrower than that between these edges, since other states lie between them."]}, "r²SCAN, a meta-GGA": {"k_mesh": "6×6×6, shifted off Γ", "spin": "It was run without spin.", "outcome": "It gives no free carriers.", "undoped_gap_eV": 0.774, "gap_change_eV": -0.005, "conduction_edge": {"shift_eV": -0.011, "weight_kept_percent": 93, "on_the_dopant_percent": 3.0}, "valence_edge": {"shift_eV": -0.006, "weight_kept_percent": 97, "on_the_dopant_percent": 1.5}, "gap_between_the_cell's_filled_and_empty_bands_at_the_k_points_run_eV": 0.561, "next_valleys": [{"band": "conduction", "at": "L", "from_the_edge_when_undoped_eV": 0.421, "change_eV": -0.062}], "conduction_band_at_the_level_that_one_electron_for_each_dopant_would_reach": {"slope_over_the_undoped_band's": 0.9, "at_each_pair_of_k_points": [0.84, 0.92, 0.92], "with_only_the_seven_nearest_put_down_to_the_array": 0.88, "with_the_array's_own_slowing": 0.79, "weight_kept_percent": 74, "on_the_dopant_percent": 5.0, "mostly_in_its_shell": "s", "on_the_replaced_atom_when_undoped_percent": 1.5}, "scattering_potential_for_electrons_eV_ang3": 4.0, "notes": ["The cell's own gap is narrower than that between these edges, since other states lie between them."]}, "TASK, a meta-GGA made for band gaps": {"k_mesh": "6×6×6, shifted off Γ", "spin": "It was run without spin.", "outcome": "It gives no free carriers.", "undoped_gap_eV": 1.106, "gap_change_eV": -0.012, "conduction_edge": {"shift_eV": -0.016, "weight_kept_percent": 91, "on_the_dopant_percent": 3.7, "split_between": [{"shift_eV": -0.016, "weight_percent": 90}, {"shift_eV": 0.421, "weight_percent": 7}]}, "valence_edge": {"shift_eV": -0.004, "weight_kept_percent": 97, "on_the_dopant_percent": 1.4}, "gap_between_the_cell's_filled_and_empty_bands_at_the_k_points_run_eV": 0.867, "next_valleys": [{"band": "conduction", "at": "L", "from_the_edge_when_undoped_eV": 0.541, "change_eV": null}], "conduction_band_at_the_level_that_one_electron_for_each_dopant_would_reach": {"slope_over_the_undoped_band's": 0.85, "at_each_pair_of_k_points": [0.76, 0.89, 0.89], "with_only_the_seven_nearest_put_down_to_the_array": 0.83, "with_the_array's_own_slowing": 0.72, "weight_kept_percent": 66, "on_the_dopant_percent": 6.1, "mostly_in_its_shell": "s", "on_the_replaced_atom_when_undoped_percent": 1.5}, "scattering_potential_for_electrons_eV_ang3": 3.0, "notes": ["The cell's own gap is narrower than that between these edges, since other states lie between them."]}, "LAK, a meta-GGA made for gaps and bonding": {"k_mesh": "6×6×6, shifted off Γ", "spin": "It was run without spin.", "outcome": "It gives no free carriers.", "undoped_gap_eV": 1.112, "gap_change_eV": -0.008, "conduction_edge": {"shift_eV": -0.013, "weight_kept_percent": 91, "on_the_dopant_percent": 3.3}, "valence_edge": {"shift_eV": -0.004, "weight_kept_percent": 97, "on_the_dopant_percent": 1.4}, "gap_between_the_cell's_filled_and_empty_bands_at_the_k_points_run_eV": 0.898, "next_valleys": [{"band": "conduction", "at": "L", "from_the_edge_when_undoped_eV": 0.451, "change_eV": -0.062}], "conduction_band_at_the_level_that_one_electron_for_each_dopant_would_reach": {"slope_over_the_undoped_band's": 0.88, "at_each_pair_of_k_points": [0.81, 0.91, 0.91], "with_only_the_seven_nearest_put_down_to_the_array": 0.86, "with_the_array's_own_slowing": 0.76, "weight_kept_percent": 70, "on_the_dopant_percent": 5.3, "mostly_in_its_shell": "s", "on_the_replaced_atom_when_undoped_percent": 1.5}, "scattering_potential_for_electrons_eV_ang3": 6.0, "notes": ["The cell's own gap is narrower than that between these edges, since other states lie between them."]}, "agreement": "The methods agree on the number of free carriers. At the undoped lattice the gap changes by no more than 0.01 eV in HSE06, r²SCAN and LAK, and narrows in TASK."}, "run_times": ["PBEsol relaxation of a doped cell in VASP, 6 runs (64 atoms): 257 to 593 s each on 8 vCPUs (AMD EPYC).", "r²SCAN relaxation of a doped cell in VASP (64 atoms): 502 s on 16 vCPUs (AMD EPYC).", "r²SCAN relaxation of a doped cell in VASP (64 atoms): 965 s on 32 vCPUs (AMD EPYC).", "r²SCAN stress of the doped cell in VASP (64 atoms): 1,337 s on 16 vCPUs (AMD EPYC).", "r²SCAN stress of the undoped cell in VASP (64 atoms): 699 s on 16 vCPUs (AMD EPYC).", "r²SCAN bands of the doped cell in VASP (64 atoms): 707 s on 32 vCPUs (AMD EPYC).", "r²SCAN bands of the undoped cell in VASP (64 atoms): 700 s on 32 vCPUs (AMD EPYC).", "TASK bands of the doped cell in VASP (64 atoms): 404 s on 32 vCPUs (AMD EPYC).", "TASK bands of the undoped cell in VASP (64 atoms): 492 s on 32 vCPUs (AMD EPYC).", "LAK bands of the doped cell in VASP (64 atoms): 468 s on 32 vCPUs (AMD EPYC).", "LAK bands of the undoped cell in VASP (64 atoms): 863 s on 32 vCPUs (AMD EPYC).", "HSE06 bands of the doped cell in VASP (64 atoms): 1,818 s on 32 vCPUs (AMD EPYC).", "HSE06 bands of the undoped cell in VASP (64 atoms): 1,522 s on 32 vCPUs (AMD EPYC)."]}